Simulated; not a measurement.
{"formula": "C10H8N2O3S", "space_group": "P-1", "property": "relaxed structure and formation energy", "method": {"name": "r²SCAN+rVV10", "program": "dft", "known_error": "On molecular and organic crystals with hydrogen in our tests, none with a Hubbard U, it put 14 formation energies 0.1 eV per atom below their measured enthalpies, and made volumes 5% too small, on average. Its competing phases and elements may have used any of our builds. Put on one zero, their energies agreed within 0.13 meV per atom in nine of ten, but about one magnetic run in fifty ended in another state."}, "notes": ["The hull is built from a list of measured and predicted phases of these elements, in the same method. Most of those were relaxed by a learned potential and then loosely by DFT, which in a few left the potential's cell as it was.", "The formation energy leaves out zero-point energy, which matters with so much hydrogen, and in our tests those of compounds rich in N–H bonds lay 0.06 to 0.19 eV per atom below their measured enthalpies.", "The cohesive energy is relative to free atoms, and not to free molecules.", "An organic compound can lie far above the hull and still keep, since its bonds change only over high barriers.", "The groups are judged by their atoms' distances, and leave out bonds to metals.", "A label such as C1 counts that element's sites, in the structure's order.", "The formation energy is relative to graphite, H₂ molecules, O₂ molecules, N₂ molecules and orthorhombic S₈.", "Our list of phases has no other structure of this formula, so none was compared.", "In a crystal of molecules, the gap in r²SCAN+rVV10 was typically 35 to 45% narrower than by G₀W₀ in our tests."], "structure": {"cell": {"a": 6.081, "b": 6.791, "c": 11.423, "alpha": 100.63, "beta": 99.64, "gamma": 96.6}, "sites": [["C", "2i", 0.0046, 0.2418, 0.0278], ["C", "2i", 0.1375, 0.7577, 0.8886], ["C", "2i", 0.2355, 0.81, 0.4441], ["C", "2i", 0.2855, 0.7499, 0.1257], ["C", "2i", 0.3516, 0.749, 0.2553], ["C", "2i", 0.3654, 0.7522, 0.9277], ["C", "2i", 0.4152, 0.3104, 0.5677], ["C", "2i", 0.4416, 0.7487, 0.0488], ["C", "2i", 0.427, 0.7503, 0.5011], ["C", "2i", 0.4531, 0.312, 0.6911], ["H", "2i", 0.0643, 0.8641, 0.2865], ["H", "2i", 0.1065, 0.8612, 0.4916], ["H", "2i", 0.1822, 0.2373, 0.0577], ["H", "2i", 0.2639, 0.3606, 0.5259], ["H", "2i", 0.3328, 0.3638, 0.745], ["H", "2i", 0.381, 0.2485, 0.9152], ["H", "2i", 0.48, 0.7535, 0.8642], ["H", "2i", 0.4522, 0.7525, 0.5972], ["O", "2i", 0.0797, 0.5853, 0.6623], ["O", "2i", 0.1346, 0.9533, 0.7135], ["O", "2i", 0.2184, 0.2372, 0.2673], ["N", "2i", 0.0654, 0.7538, 0.0878], ["N", "2i", 0.2045, 0.8092, 0.3256], ["S", "2i", 0.0222, 0.7636, 0.7357]], "relaxed_in": "r²SCAN+rVV10", "before_relaxation": {"source": "a measured one from the Crystallography Open Database", "space_group": "P-1", "cell": {"a": 6.108, "b": 7.026, "c": 11.492, "alpha": 97.21, "beta": 99.23, "gamma": 96.39}, "sites": [["C", "2i", 0.0047, 0.2413, 0.0253], ["C", "2i", 0.1317, 0.7571, 0.8904], ["C", "2i", 0.2485, 0.8118, 0.4428], ["C", "2i", 0.2845, 0.7526, 0.1252], ["C", "2i", 0.3546, 0.7507, 0.2544], ["C", "2i", 0.3569, 0.7527, 0.9275], ["C", "2i", 0.4107, 0.3112, 0.5712], ["C", "2i", 0.4344, 0.7508, 0.0472], ["C", "2i", 0.4387, 0.7499, 0.4974], ["C", "2i", 0.4521, 0.3117, 0.6936], ["H", "2i", 0.094, 0.8533, 0.2927], ["H", "2i", 0.1444, 0.8536, 0.4877], ["H", "2i", 0.1565, 0.2382, 0.0507], ["H", "2i", 0.2802, 0.3524, 0.5354], ["H", "2i", 0.3505, 0.3538, 0.74], ["H", "2i", 0.4144, 0.2518, 0.9253], ["H", "2i", 0.4546, 0.7511, 0.8733], ["H", "2i", 0.4652, 0.7492, 0.5793], ["O", "2i", 0.0742, 0.5926, 0.6722], ["O", "2i", 0.117, 0.9406, 0.7085], ["O", "2i", 0.2232, 0.2419, 0.2618], ["N", "2i", 0.066, 0.7562, 0.0903], ["N", "2i", 0.2132, 0.812, 0.325], ["S", "2i", 0.0139, 0.7604, 0.7386]]}}, "values": {"formation_energy_eV_per_atom": -0.238, "energy_above_hull_meV_per_atom": 236, "cohesive_energy_eV_per_atom": 5.11, "band_gap_eV": 2.87, "gap_is_direct": false, "least_direct_gap_eV": 2.92, "density_g_per_cm3": 1.74, "volume_Å3_per_atom": 9.41, "magnetic_order": "none", "covalent_groups_of_non_metals_per_formula_unit": {"C10H8N2O3S": 1}, "dimensions_of_bonding": 0, "is_polar": false, "nearest_neighbours_Å": {"H–N": 1.04, "C–H": 1.08, "C–N": 1.33, "C–C": 1.38, "O–S": 1.45}, "neighbours": {"C1 and C3": "1 H at 1.08 Å, 1 N at 1.33 Å and 1 C at 1.38 to 1.39 Å (N–C–C 120 to 123°)", "C2": "2 C at 1.39 Å (119° apart) and 1 S at 1.78 Å", "C4 and C5": "1 N at 1.34 to 1.35 Å and 2 C at 1.39 to 1.47 Å", "C6, C7, C8, C9 and C10": "1 H at 1.08 to 1.09 Å and 2 C at 1.38 to 1.40 Å (C–C–C 118 to 120°)", "H1": "1 N at 1.04 Å, facing 1 O at 1.83 Å (N–H···O 152°)", "H2, H3, H4, H5, H6, H7 and H8": "1 C at 1.08 to 1.09 Å", "O1, O2 and O3": "1 S at 1.45 to 1.47 Å", "N1": "2 C at 1.33 and 1.34 Å (118° apart)", "N2": "1 H at 1.04 Å and 2 C at 1.33 and 1.35 Å (C–N–C 123°)", "S": "3 O (1 at 1.45, 1 at 1.46 and 1 at 1.47 Å) and 1 C at 1.78 Å"}, "lowest_mixture_of_other_formulas": [{"formula": "(NH4)2SO4", "space_group": "Pna2_1", "share_of_atoms": 0.469, "formation_energy_eV_per_atom": -0.92, "structure_is_from": "the Materials Project"}, {"formula": "C", "share_of_atoms": 0.417}, {"formula": "(NH4)2S", "space_group": "Fm-3m", "share_of_atoms": 0.115, "formation_energy_eV_per_atom": -0.377, "structure_is_from": "OQMD"}], "energy_above_that_mixture_meV_per_atom": 236}, "measured": ["Measured at an unlisted temperature: a = 6.108 Å, b = 7.026 Å, c = 11.492 Å, α = 97.21°, β = 99.23° and γ = 96.39° (Burrows et al., Acta Crystallographica C, 1999; COD 2009113). The relaxed volume is 5.6% smaller. In the measured cell, the relaxed fractional coordinates put every atom but H within 0.14 Å of its measured place, and every H within 0.26 Å. A measured place of H is often rough, above all where it was found with X-rays, which hardly see H and put it too near the atom that it is bonded to.", "Measured: volume 9.97 Å³/atom (293 K, diffraction)."], "notes_on_the_results": {"notes": ["DFT reaches this structure both by itself and after a learned potential has taken the relaxation's first steps. No distortion of lower symmetry was looked for, except any that an order of spins or orbitals brings, so the crystal may be unstable against one.", "Its volume ends 6% smaller than in the measured structure from which it began. The calculation leaves out thermal and zero-point expansion.", "The strongest bonds, judged by their lengths, form separate C₁₀H₈O₃N₂S groups, and the shortest contact between those is H–O at 1.83 Å. Between atoms other than H it is O–N at 2.79 Å.", "No moments survive from a start with parallel spins.", "The band gap is indirect, from a point near k = (0.14, −0.15, 0.27) to the zone-boundary point k = (0.5, −0.5, 0). The least direct gap lies at a point near k = (0.35, −0.38, 0.22). Here k is in the reciprocal axes of the conventional cell."]}, "run_times": {"relaxation_and_ground_state": ["The learned potential PET-MAD, first guess at the structure, which DFT may not use (48 atoms): 36 s on 4 vCPUs (AMD EPYC).", "r²SCAN+rVV10 single point, 2 runs (48 atoms, 24 k-points, spin-polarised): 8 to 11 s each on 16 vCPUs (AMD EPYC).", "r²SCAN+rVV10 relaxation, 4 runs (48 atoms): from 8 s (24 k-points, 2 steps) to 37 s (24 k-points, 15 steps) on 16 vCPUs (AMD EPYC), summing to 76 s.", "r²SCAN+rVV10 single point with band energies, 3 runs (48 atoms, 24 k-points): from 9 s (bands at 15 k-points) to 17 s (bands at 109 k-points) on 16 vCPUs (AMD EPYC), summing to 39 s.", "Together these used 38 vCPU-minutes."]}}